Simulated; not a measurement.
{"formula": "Sr2CaWO6", "space_group": "P2_1/c", "property": "relaxed structure and ground state", "method": {"name": "PBE", "program": "dft", "in_general": "The crystal is relaxed with density functional theory in a plane-wave PAW code, using PBE, a GGA functional, with spin. DFT starts from a learned potential's guess (PET-MAD or PET-OMat) where that lies near the starting structure, and from the starting structure too where the guess goes far. A few collinear magnetic orders are tried wherever a moment survives, and the relaxation keeps the starting symmetry unless such an order lowers it. All this is at 0 K, for perfectly ordered crystals, without zero-point energy, spin–orbit coupling, a Hubbard U or long-range dispersion forces."}, "structure": {"cell": {"a": 5.795, "b": 5.932, "c": 10.101, "beta": 125.19}, "sites": [["Sr", "4e", 0.238, 0.0441, 0.7482], ["Ca", "2a", 0, 0, 0], ["W", "2d", 0.5, 0, 0.5], ["O", "4e", 0.1903, 0.1867, 0.4593], ["O", "4e", 0.2677, 0.7326, 0.4501], ["O", "4e", 0.3588, 0.0296, 0.2737]], "relaxed_in": "PBE", "starting_structure": "a measured one from the Crystallography Open Database", "before_relaxation": {"space_group": "P2_1/c", "cell": {"a": 5.8, "b": 5.813, "c": 10.047, "beta": 125.23}, "sites": [["Sr", "4e", 0.2488, 0.0358, 0.7498], ["Ca", "2a", 0, 0, 0], ["W", "2d", 0.5, 0, 0.5], ["O", "4e", 0.181, 0.169, 0.458], ["O", "4e", 0.299, 0.717, 0.46], ["O", "4e", 0.355, 0.018, 0.276]]}}, "values": {"volume_Å3_per_atom": 14.19, "density_g_per_cm3": 5.79, "formation_energy_eV_per_atom": -2.806, "band_gap_eV": 3.15, "least_direct_gap_eV": 3.2, "magnetic_order": "none"}, "measured": ["Measured at 293 K: a = 5.800 Å, b = 5.813 Å, c = 10.047 Å and β = 125.23° (Madariaga et al., Acta Crystallographica B, 2010; COD 2104688). The relaxed volume is 2.6% larger. In the measured cell, the relaxed fractional coordinates put every atom within 0.18 Å of its measured place."], "notes_on_the_results": {"notes": ["Relaxed Sr₂CaWO₆: space group P2_1/c, 20 atoms in the primitive cell, 14.19 Å³ per atom, 5.79 g/cm³", "Neighbours: Sr has 8 O at 2.51 to 2.95 Å [2 more O at 3.37 to 3.45 Å]. Ca has 6 O (4 at 2.32 and 2 at 2.34 Å) [CaO₆ octahedron]. W has 6 O (4 at 1.94 and 2 at 1.95 Å) [WO₆ octahedron]. O1 has 1 W at 1.94 Å, 1 Ca at 2.32 Å and 3 Sr (1 at 2.54, 1 at 2.80 and 1 at 2.89 Å). O2 has 1 W at 1.95 Å, 1 Ca at 2.34 Å and 3 Sr (1 at 2.55, 1 at 2.76 and 1 at 2.95 Å). O3 has 1 W at 1.94 Å, 1 Ca at 2.32 Å and 2 Sr at 2.51 and 2.60 Å. The shortest Sr–Ca distance is 3.39 Å and Sr–W 3.41 Å.", "DFT ends in this structure both from the starting structure and from a learned potential's guess.", "Formation energy: −2.806 eV per atom, from fcc Sr (space group Fm-3m), fcc Ca (space group Fm-3m), bcc W (space group Im-3m) and O₂ molecules.", "Magnetism: no moments survive from a start with parallel spins.", "Band gap (PBE): 3.15 eV, indirect, from a point near k = (0.03, 0.37, 0.26) to Γ. The least direct gap is 3.20 eV, at Γ. Here k is in the reciprocal axes of the conventional cell."]}, "run_times": {"this_calculation": ["PBE single point, 3 runs (20 atoms): from 11 s (36 k-points, spin-polarised) to 16 s (150 k-points) on 4 vCPUs (AMD EPYC), summing to 38 s.", "PBE relaxation, 2 runs (20 atoms): 12 s (24 k-points, 5 steps) and 13 s (36 k-points, 7 steps) on 4 vCPUs (AMD EPYC).", "PBE single point with band energies (20 atoms, 36 k-points, bands at 97 k-points): 7 s on 16 vCPUs (AMD EPYC).", "PBE single point with band energies (20 atoms, 36 k-points, bands at 57 k-points): 15 s on 4 vCPUs (AMD EPYC).", "Together these used 7.1 vCPU-minutes."]}}